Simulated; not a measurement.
{"material": "Au(001) on V₂C(111) (ζ-Fe₂N structure)", "family": "metal films on conducting carbides and nitrides", "design": {"metal": "Au(001)", "substrate": "V2C(111)"}, "interface": "Au(001) on V₂C(111) (ζ-Fe₂N structure)", "metal_structure": "fcc", "model": "A clean film on a clean face, at 0 K. It is strained to a common cell with at least six of its atoms to a layer, and never to a smaller one or a multiple of that, even where the two lattices match, so it usually meets the face at many different sites. The work of adhesion is the work to part them, or twice the metal's surface energy if that is less. The contact angle follows from it by the Young–Dupré equation.", "method": "r²SCAN+rVV10 with PAW at 450 eV, in the DFT code. The learned potential PET-MAD searched for the face's reconstruction and the film's placing, and DFT relaxed the lowest that it found, with the ceramic's lower half held and the film's outer layers rigid. There is no dipole correction. Each material's crystal and surface energy, and an insulator's band edges, were calculated once beforehand, and aren't among this design's timed runs.", "check_against_measurements": {"summary": "The work of adhesion was compared with published wetting, mostly read at second hand (Samsonov 1980, Xiao 1996, Nicholas 1998, Frage 2002, and others). Nearly all is of liquid drops, whose works were divided by 0.78, the median ratio of the liquids' measured tensions to the calculated surface energies. Only six pairs on these crystals were scored, too few for a verdict. Changes between Ag, Cu, Co and Ni on TiN were 0.89 J/m² off, against 1.68 for predicting none. The one change of substrate was 2.7 J/m² off, against a single doubtful angle for Co on ZrN, so the least change is supported only for a change of metal. On TiN and TiC, Ag, Cu, Co and Sn came out 0.5 to 1.2 J/m² too high. Pairs that reacted in the laboratory or were disputed were left out, though some are allowed here, such as Co on TiC. The angle was not scored, and the height is unchecked. Those six are all on the rock salt structure. Two that were found later, Cu on Mo₂C and Ag on Ti₂SnC, were missed by 0.1 and 0.2 J/m². The second was calculated to wet fully, so its value is just twice silver's surface energy. The other structures are unchecked, as are films of Sb, Bi and compounds.", "properties": {"work of adhesion": {"bar": "missed, with an error in a change of 1.30 J/m² where at most 0.45 was allowed, on 4 independent changes where 8 were needed", "least_change_taken_as_resolved": "1.5 J/m²"}}}, "caution": "Some of these results are doubtful; see the notes after them.", "work_of_adhesion_J_per_m2": 2.79, "work_to_part_J_per_m2": 3.08, "work_to_part_before_sides_relax_J_per_m2": 3.63, "work_to_part_by_PET_MAD_J_per_m2": 2.56, "given_back_as_sides_relax_J_per_m2": {"film": 0.4, "ceramic": 0.16}, "contact_angle_degrees": 0, "metal_surface_energy_J_per_m2": 1.39, "ceramic_surface_energy_mean_of_both_faces_J_per_m2": 3.33, "first_layer_above_highest_ceramic_atom_angstrom": 1.24, "first_layer_to_nearest_ceramic_atom": {"Au–V": {"least_angstrom": 2.54, "mean_angstrom": 2.7, "film_atoms": 10, "film_atoms_near_the_least": 9, "near_means_within_angstrom": 0.35}, "Au–C": {"least_angstrom": 2.14, "mean_angstrom": 2.82, "film_atoms": 10, "film_atoms_near_the_least": 3, "near_means_within_angstrom": 0.35}}, "in_the_top_angstrom_of_a_cell_of_the_bare_face": "3 V and 2 C", "area_angstrom2": 89.2, "film_principal_strains": [0.0581, 0.0028], "angle_as_laid_between_film_shortest_in_plane_bond_and_face_shortest_repeat_degrees": 25.7, "k_mesh": [4, 2, 1], "crystals": ["V₂C is indexed in Pbcn, with a = 4.503 Å, b = 5.727 Å, c = 4.994 Å, as DFT relaxed it. It started from the Crystallography Open Database's entry 1533881, which PET-MAD relaxed first."], "structure_relaxed_by_PET_MAD": {"cell_angstrom": [[6.724, 0.0, 0.0], [0.693, 13.264, 0.0], [0.0, 0.0, 26.758]], "elements": ["V", "V", "V", "V", "V", "V", "C", "C", "C", "C", "V", "V", "V", "V", "C", "C", "C", "C", "V", "V", "V", "V", "V", "V", "V", "V", "V", "V", "V", "V", "C", "C", "C", "C", "V", "V", "V", "V", "C", "C", "C", "C", "V", "V", "V", "V", "V", "V", "V", "V", "V", "V", "V", "V", "C", "C", "C", "C", "V", "V", "V", "V", "C", "C", "C", "C", "V", "V", "V", "V", "V", "V", "Au", "Au", "Au", "Au", "Au", "Au", "Au", "Au", "Au", "Au", "Au", "Au", "Au", "Au", "Au", "Au", "Au", "Au", "Au", "Au", "Au", "Au", "Au", "Au", "Au", "Au", "Au", "Au", "Au", "Au", "Au", "Au", "Au", "Au", "Au", "Au", "Au", "Au", "Au", "Au"], "positions_angstrom": [[2.548, 0.775, 5.5], [6.256, 7.407, 5.5], [5.268, 0.414, 6.039], [2.252, 7.047, 6.039], [4.353, 5.203, 6.28], [1.338, 11.836, 6.28], [2.402, 5.074, 6.149], [6.11, 11.706, 6.149], [3.93, 1.931, 6.113], [0.915, 8.563, 6.113], [0.477, 4.966, 6.545], [4.186, 11.598, 6.545], [2.511, 3.2, 6.836], [6.22, 9.832, 6.836], [0.526, 3.021, 6.844], [4.234, 9.653, 6.844], [5.784, 6.359, 6.992], [2.768, 12.991, 6.992], [5.3, 2.971, 7.198], [2.284, 9.604, 7.198], [0.631, 1.109, 7.429], [4.34, 7.741, 7.429], [3.469, 0.838, 7.928], [0.453, 7.47, 7.928], [2.506, 5.711, 8.219], [6.215, 12.343, 8.219], [5.359, 5.434, 8.692], [2.343, 12.066, 8.692], [0.711, 3.531, 8.929], [4.42, 10.163, 8.929], [5.45, 3.458, 9.151], [2.435, 10.09, 9.151], [0.234, 0.142, 9.151], [3.943, 6.774, 9.151], [3.465, 3.301, 9.323], [7.174, 9.933, 9.323], [5.564, 1.534, 9.701], [2.567, 8.176, 9.724], [2.09, 4.666, 9.892], [5.79, 11.305, 9.889], [3.588, 1.369, 9.894], [0.589, 8.002, 9.892], [1.614, 1.286, 10.102], [5.336, 7.91, 10.083], [0.694, 6.027, 10.365], [4.39, 12.664, 10.384], [3.506, 5.76, 10.81], [7.211, 12.387, 10.81], [5.547, 4.037, 11.08], [2.52, 10.678, 11.104], [1.664, 3.735, 11.639], [5.356, 10.378, 11.618], [3.688, 1.87, 11.865], [0.711, 8.486, 11.86], [6.942, 5.105, 12.044], [3.916, 11.744, 12.094], [1.711, 1.801, 12.098], [5.446, 8.402, 12.05], [6.482, 1.634, 12.228], [3.473, 8.275, 12.295], [5.548, 6.488, 12.617], [2.502, 13.153, 12.597], [5.064, 2.961, 12.783], [2.045, 9.664, 12.82], [3.591, 6.373, 12.83], [7.268, 13.021, 12.811], [1.655, 6.237, 12.903], [5.336, 12.931, 12.894], [3.756, 4.413, 13.122], [0.59, 11.05, 13.142], [6.428, 4.058, 13.606], [3.35, 10.84, 13.71], [8.689, 3.767, 14.854], [6.215, 1.792, 15.089], [9.947, 0.977, 14.679], [6.878, 6.455, 14.994], [11.519, 4.45, 15.587], [8.247, 8.962, 14.821], [5.412, 9.076, 14.24], [10.306, 6.994, 15.122], [8.392, 12.382, 15.171], [12.186, 11.608, 15.208], [10.698, 2.378, 17.142], [8.148, 1.162, 17.108], [5.442, -0.026, 17.232], [9.47, 5.173, 17.26], [6.924, 3.783, 17.205], [11.077, 9.164, 16.906], [8.347, 7.781, 17.226], [5.547, 6.6, 17.333], [10.087, 11.763, 17.219], [7.224, 10.441, 17.138], [8.82, 3.18, 19.208], [6.061, 1.854, 19.208], [10.026, 0.527, 19.208], [7.614, 5.833, 19.208], [11.579, 4.507, 19.208], [9.167, 9.812, 19.208], [6.408, 8.486, 19.208], [10.373, 7.16, 19.208], [7.96, 12.465, 19.208], [11.926, 11.139, 19.208], [10.803, 2.517, 21.258], [8.044, 1.191, 21.258], [5.284, -0.136, 21.258], [9.596, 5.17, 21.258], [6.837, 3.844, 21.258], [11.15, 9.149, 21.258], [8.39, 7.823, 21.258], [5.631, 6.496, 21.258], [9.943, 11.802, 21.258], [7.184, 10.476, 21.258]]}, "structure_relaxed_by_DFT": {"cell_angstrom": [[6.724, 0.0, 0.0], [0.693, 13.264, 0.0], [0.0, 0.0, 26.758]], "elements": ["V", "V", "V", "V", "V", "V", "C", "C", "C", "C", "V", "V", "V", "V", "C", "C", "C", "C", "V", "V", "V", "V", "V", "V", "V", "V", "V", "V", "V", "V", "C", "C", "C", "C", "V", "V", "V", "V", "C", "C", "C", "C", "V", "V", "V", "V", "V", "V", "V", "V", "V", "V", "V", "V", "C", "C", "C", "C", "V", "V", "V", "V", "C", "C", "C", "C", "V", "V", "V", "V", "V", "V", "Au", "Au", "Au", "Au", "Au", "Au", "Au", "Au", "Au", "Au", "Au", "Au", "Au", "Au", "Au", "Au", "Au", "Au", "Au", "Au", "Au", "Au", "Au", "Au", "Au", "Au", "Au", "Au", "Au", "Au", "Au", "Au", "Au", "Au", "Au", "Au", "Au", "Au", "Au", "Au"], "positions_angstrom": [[2.548, 0.775, 5.5], [6.256, 7.407, 5.5], [5.268, 0.414, 6.039], [2.252, 7.047, 6.039], [4.353, 5.203, 6.28], [1.338, 11.836, 6.28], [2.402, 5.074, 6.149], [6.11, 11.706, 6.149], [3.93, 1.931, 6.113], [0.915, 8.563, 6.113], [0.477, 4.966, 6.545], [4.186, 11.598, 6.545], [2.511, 3.2, 6.836], [6.22, 9.832, 6.836], [0.526, 3.021, 6.844], [4.234, 9.653, 6.844], [5.784, 6.359, 6.992], [2.768, 12.991, 6.992], [5.3, 2.971, 7.198], [2.284, 9.604, 7.198], [0.631, 1.109, 7.429], [4.34, 7.741, 7.429], [3.469, 0.838, 7.928], [0.453, 7.47, 7.928], [2.506, 5.711, 8.219], [6.215, 12.343, 8.219], [5.359, 5.434, 8.692], [2.343, 12.066, 8.692], [0.711, 3.531, 8.929], [4.42, 10.163, 8.929], [5.45, 3.458, 9.151], [2.435, 10.09, 9.151], [0.234, 0.142, 9.151], [3.943, 6.774, 9.151], [3.465, 3.301, 9.323], [7.174, 9.933, 9.323], [5.565, 1.532, 9.687], [2.572, 8.176, 9.701], [2.096, 4.674, 9.886], [5.787, 11.316, 9.877], [3.599, 1.381, 9.892], [0.592, 8.009, 9.878], [1.616, 1.308, 10.055], [5.331, 7.922, 10.066], [0.695, 6.031, 10.35], [4.377, 12.672, 10.361], [3.531, 5.75, 10.798], [7.232, 12.365, 10.782], [5.579, 4.05, 11.058], [2.538, 10.683, 11.089], [1.692, 3.721, 11.63], [5.358, 10.368, 11.584], [3.704, 1.858, 11.861], [0.732, 8.483, 11.821], [6.96, 5.099, 12.038], [3.923, 11.74, 12.082], [1.724, 1.782, 12.078], [5.47, 8.386, 12.073], [6.492, 1.619, 12.194], [3.479, 8.272, 12.256], [5.571, 6.491, 12.647], [2.517, 13.155, 12.56], [5.095, 2.959, 12.75], [2.052, 9.665, 12.798], [3.614, 6.374, 12.833], [7.296, 13.016, 12.787], [1.675, 6.204, 12.868], [5.364, 12.89, 12.856], [3.769, 4.393, 13.04], [0.602, 11.042, 13.073], [6.468, 4.022, 13.588], [3.366, 10.821, 13.689], [8.754, 3.489, 14.761], [6.147, 1.761, 15.073], [10.01, 0.853, 14.731], [7.004, 6.386, 14.986], [11.522, 4.536, 15.492], [8.196, 8.914, 14.711], [5.425, 9.066, 14.164], [10.338, 7.072, 15.038], [8.321, 12.436, 15.118], [12.2, 11.551, 15.171], [10.698, 2.45, 17.022], [8.132, 1.195, 17.009], [5.373, -0.024, 17.139], [9.411, 5.177, 17.062], [6.914, 3.796, 17.059], [11.169, 9.184, 16.842], [8.411, 7.795, 17.111], [5.552, 6.605, 17.215], [10.053, 11.752, 17.07], [7.283, 10.438, 17.008], [8.817, 3.192, 19.016], [6.058, 1.865, 19.016], [10.023, 0.539, 19.016], [7.611, 5.844, 19.016], [11.576, 4.518, 19.016], [9.164, 9.824, 19.016], [6.405, 8.497, 19.016], [10.37, 7.171, 19.016], [7.958, 12.477, 19.016], [11.923, 11.15, 19.016], [10.8, 2.528, 21.066], [8.041, 1.202, 21.066], [5.282, -0.125, 21.066], [9.594, 5.181, 21.066], [6.834, 3.855, 21.066], [11.146, 9.16, 21.066], [8.387, 7.834, 21.066], [5.628, 6.508, 21.066], [9.94, 11.813, 21.066], [7.181, 10.487, 21.066]]}, "work_of_adhesion_is_capped": "The calculated work to part is larger than the metal's own work of cohesion, so the work of adhesion is the latter. The work to part is the interface's, and a margin of under about 0.1 J/m² doesn't settle which would break first.", "notes_on_the_results": {"known_limit": "The work to part is the strained film's, while the metal's surface energy is the unstrained one. The contact angle, the cap on the work of adhesion and any interface energy therefore mix the two, and may be biased where the strain changes the film's area by over 5%, as it does in this cell. The size of that bias wasn't calculated. ", "warnings": ["The first layer's atoms have moved sideways against one another by 0.6 Å in rms, so that layer has turned or rearranged under the rest of the film, and the results are for that structure. In PET-MAD this placing takes 2.56 J/m² to part, against a median of 2.56 for all 16."]}, "run_times": ["search of a film's placings with PET-MAD (112 atoms): 87 s on 16 vCPUs (Intel Xeon).", "r²SCAN+rVV10 relaxation of a slab, 5 runs (40 to 112 atoms): 41 to 509 s each on 16 vCPUs (AMD EPYC, Intel Xeon)."]}